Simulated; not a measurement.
{"formula": "Pb2TcBr8", "space_group": "C2/m", "property": "Bader charges", "method": {"name": "r²SCAN+rVV10, with Bader's analysis of the density", "program": "our DFT code", "known_error": "In our tests on over 100 crystals, our DFT code's and VASP's mean charges of an element differed by 0.01 e in the median, and by about 0.3 e at most, in perchlorates, where our DFT code's match a calculation with all the electrons."}, "notes": ["Sites are numbered by element in the order of the structure's list, and are given only where an element's atoms differ by 0.05 e or more.", "A Bader charge is not an oxidation state: in a salt it's usually smaller, and in an alloy it also counts how the atoms share the space.", "Our own script averages the atoms' charges, and gives any maximum of the density on a bond between two like atoms of a non-metal or metalloid to those atoms.", "The values leave out spin–orbit coupling.", "The remaining notes are on the crystal's structure and ground state.", "Without a U, the gap in r²SCAN+rVV10 of a compound with moments on an open d shell can be several times too narrow.", "r²SCAN+rVV10 can choose the wrong magnetic order, or give one to a crystal that really has none."], "values": {"mean_charges_e": {"Pb": 1.17, "Tc": 1.41, "Br": -0.47}, "charges_of_unlike_sites_e": {"Br1": -0.46, "Br2": -0.54, "Br3": -0.44}, "mean_basin_volumes_Å3": {"Pb": 25.7, "Tc": 14.0, "Br": 36.9}}, "structure": {"cell": {"a": 11.995, "b": 8.057, "c": 7.568, "beta": 88.96}, "sites": [["Pb", "4h", 0, -0.248, 0.5], ["Tc", "2a", 0, 0, 0], ["Br", "4i", 0.1392, 0, 0.745], ["Br", "4i", 0.3491, 0, 0.3874], ["Br", "8j", 0.1149, 0.2237, 0.1424]], "relaxed_in": "r²SCAN+rVV10", "starting_structure": "a calculated one from the Alexandria database"}, "ground_state": {"method": "r²SCAN+rVV10", "program": "our DFT code", "energy_above_hull_meV_per_atom": 31, "magnetic_order": "antiferromagnetic"}, "run_times": {"this_property": ["Our DFT code, r²SCAN+rVV10 single point with Bader charges (22 atoms, 72 k-points, spin-polarised): 2.8 min on 16 vCPUs (Intel Xeon)."]}}